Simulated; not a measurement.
{"subject": "A step of wet etching: the Si–N bond of SiF₃–N(CH₃)₂, attacked in water by H₃PO₄, with 3 further water molecules", "context": "The cluster is a free molecule that stands for one site of SiCN, with no lattice to hold it. The etchant is met in hot phosphoric acid. Clusters and etchants are crossed systematically, so this needn't be a workable etch, and one step's rate isn't a film's etch rate.", "cluster_smiles": "C[N:2](C)[Si:1](F)(F)F", "etchant_smiles": "[OH:3]P(O)(O)=O", "numbered_atoms": "1 is the centre, 2 leaves it, and 3 or an atom like it attacks. Protons on N, O, S and halogens are free to move, so the names are of the starting forms.", "total_charge": 0, "method": {"search": "A learned potential (OrbMol-v2), with a correction for the solvent that we fitted to DFT, searched at random for the complexes, intermediates and saddles, with protons passing directly or by way of the other molecules. It kept only paths on which the named etchant breaks the named bond, though a water may bind the centre too, and which leave the cluster's other bonds whole. So an attack by another of the molecules, on another bond or on a capping group may be faster. Most of that search ran on a quicker network that we taught to copy the potential, which then refined the lowest. All structures are closed shells, so no path by way of radicals, or of the solid's own electrons and holes, was searched.", "structures_and_vibrations": "B3LYP-D4 in PySCF, in a C-PCM continuum of water with SMD's radii (but at least 2 Å for metals), then converged the lowest candidates, followed each saddle downhill to both its ends by relaxations in short steps, and gave the vibrations, by differences of its forces. Its basis is def2-SVP on H to F, and def2-TZVP on heavier atoms without the main groups' f functions, with diffuse functions on N, chalcogens and halogens. Every structure, vibration and energy here is from DFT or beyond. ", "energies": "Final energies are single points by PySCF, in the def2-TZVPD basis with density fitting, in SMD's continuum of water at 25 °C, with SMD18's radii for Br and I and at least 2 Å for each metal. Elements past Kr have def2's scalar-relativistic core potentials, and there is no other relativity, no spin–orbit coupling and no counterpoise correction. The second continuum is C-PCM, with 1.2 times the van der Waals radii (1.32 Å for H, and at least 2.4 Å for metals) and no surface tensions. The values in a vacuum are on the same structures. There most ions with two or more negative charges don't bind their last electrons, which only the basis holds in. CCSD(T) is a composite estimate of its basis limit in a vacuum, with ωB97M-V's solvation energy added: Hartree–Fock in quadruple zeta, MP2's correlation extrapolated from triple and quadruple zeta (both by PySCF), and Psi4's DLPNO-CCSD(T) less its local MP2 in triple zeta, with its normal cut-offs, but for a tight one on pairs and looser ones on triples. The bases are jun-cc-pV(n+d)Z for H, B to F and Al to Cl, cc-pwCVnZ for the d block, and aug-cc-pwCVnZ less its highest diffuse shell for the heavier p block, with core potentials from Cu on. The d block's outer cores and the heavier p block's d shells are correlated, and other cores are frozen. On 14 small reactions of ours, the local approximation was 0.014 eV (0.6% of their mean size) from canonical CCSD(T) on average, and at most 0.04 eV (3%), and bound every complex a little too weakly.", "charges_and_bond_orders": "Charges, Wiberg's bond orders (both in intrinsic atomic orbitals) and frontier levels are ωB97M-V's in SMD. Atoms are numbered by their lines in that point's own structure, and angles are in degrees.", "free_energies": "A free energy adds to each method's energy the zero-point and thermal terms of a rigid rotor and harmonic oscillator, with Grimme's free-rotor entropy for soft modes, at 1 mol/L. Each state is the lowest arrangement that was found for it, with no symmetry number or entropy of conformers, so values are for one bond. Changes of conformer and of hydrogen bonds, the moves of protons away from an intermediate's centre or within the reactants' and products' complexes, and a metal's uptake of water are all taken to be fast.", "barriers_and_rates": "The barrier is the largest rise in free energy along the path, from the separate reactants, their complex, or any intermediate that is reached before that rise's top. B3LYP-D4, with estimated thermal terms, judges which minima off the path are so reached. But where such a minimum seemed deep enough to raise the barrier, and its way in lay within about 30 kJ/mol of that top, ωB97M-V at 25 °C settles it for all methods. Every method's barrier is along the path that is lowest by ωB97M-V, which needn't be its own lowest. Rates are Eyring's, with no tunnelling or recrossing. The continuum is that of pure water at 25 °C at every temperature, which is a rough stand-in for a hot or concentrated bath, and its own entropy is counted in the energy. Bringing molecules together costs a gas's entropy here, so a barrier from the separate reactants probably grows too fast with temperature, by roughly 15 kJ/mol in 100 K, and these rates give no reliable activation energy."}, "known_errors": "These calculations missed their check against measurements, in every method. On 31 measured rates of molecules in water, ωB97M-V's barriers are 13 kJ/mol (17%) off on average, which is over a hundredfold in rate. It orders 49 of 53 clearly different pairs of molecules' rates rightly, but its differences are about as far off as the measured ones are large. Against 19 etch rates of Si, Ge and their compounds, each taken as one site's barrier, it's 27 kJ/mol (30%) off, and orders only 16 of 21 clear pairs rightly, so it doesn't predict selectivities. Its 22 activation energies are 30 kJ/mol (51%) too low on average. No molecule tested an oxidation, fluoride's attack on Si, or any bond of Si or Ge but Si–O, and nothing tested HfO₂, ZrO₂, a low-k film or any III–V compound but AlN. For Si–N bonds, ωB97M-V's barriers are 38 kJ/mol (40%) too low on average against six etch rates of silicon nitride, and they wrongly make it faster than silica in dilute HF. In our own tests, three new searches in place of the one, with an earlier and less thorough way of following them up, moved 102 barriers by 4 kJ/mol (6%) on average, 13 of them by over 10, and by at most 26. Converging and vibrating the structures again in a triple-zeta basis on every atom moved 21 smaller cases' barriers by 1.2 kJ/mol (1.4%) on average, and by at most 4. The forces leave out the grid's response. Adding it, on a finer grid, moved 34 structures' free energies by 0.3 kJ/mol on average (0.4% of a typical barrier), and by at most 3.", "separate_reactants": {"about": "The zero of every level is the cluster alone at 1 mol/L, and the etchant together with its waters at 1 mol/L, each in the continuum.", "cluster": {"centre": "Si4", "centre's_charge": 2.07, "centre's_neighbours": [{"atoms": "Si4–N2", "group": "N(C)(C), which leaves", "length_ang": 1.66, "bond_order": 0.86, "charge": -0.74, "hydrogen_bonds_accepted": 0}, {"atoms": "Si4–F5", "group": "F", "length_ang": 1.602, "bond_order": 0.64, "charge": -0.58, "hydrogen_bonds_accepted": 0, "angle_from_the_leaving_atom": 117}, {"atoms": "Si4–F6", "group": "F", "length_ang": 1.594, "bond_order": 0.65, "charge": -0.57, "hydrogen_bonds_accepted": 0, "angle_from_the_leaving_atom": 112}, {"atoms": "Si4–F7", "group": "F", "length_ang": 1.594, "bond_order": 0.65, "charge": -0.57, "hydrogen_bonds_accepted": 0, "angle_from_the_leaving_atom": 112}], "highest_filled_eV": -9.391, "lowest_empty_eV": 0.84}, "etchant_with_its_waters": {"molecules": "H₃PO₄ + 3 H₂O", "highest_filled_eV": -11.023, "imaginary_modes_counted_as_real_per_cm": ["14i"]}}, "mechanism": "associative: the centre takes a new group, and the bond breaks afterwards", "lowest_path_found": [{"point": "the reactants' complex", "molecules": "SiC₂H₆NF₃ + H₃PO₄ + 3 H₂O", "free_energy_at_25_C_kJ_per_mol": {"ωB97M-V": 29.3, "PBE0-D3(BJ)": 26.1, "r²SCAN-D4": 21.4, "LC-ωPBE-D3(BJ)": 31.2, "ωB97M-V in C-PCM": 30.2}, "energy_without_thermal_terms_by_ωB97M-V_kJ_per_mol": -32.1, "centre": "Si4", "centre's_charge": 2.08, "centre's_neighbours": [{"atoms": "Si4–N2", "group": "N(C)(C), which leaves", "length_ang": 1.694, "bond_order": 0.78, "charge": -0.72, "hydrogen_bonds_accepted": 1}, {"atoms": "Si4–F5", "group": "F", "length_ang": 1.585, "bond_order": 0.67, "charge": -0.56, "hydrogen_bonds_accepted": 0, "angle_from_the_leaving_atom": 111}, {"atoms": "Si4–F6", "group": "F", "length_ang": 1.585, "bond_order": 0.67, "charge": -0.56, "hydrogen_bonds_accepted": 0, "angle_from_the_leaving_atom": 111}, {"atoms": "Si4–F7", "group": "F", "length_ang": 1.594, "bond_order": 0.66, "charge": -0.57, "hydrogen_bonds_accepted": 0, "angle_from_the_leaving_atom": 115}]}, {"point": "saddle 1", "what": "Between the two ends of its descents, Si4–O8 forms, H22 moves from O8 to O13, H23 moves from O10 to N2, H25 moves from O13 to O15 and H29 moves from O15 to O12.", "unstable_mode_per_cm": "870i", "that_mode_mostly_changes": ["N2–H23", "O10–H23"], "free_energy_at_25_C_kJ_per_mol": {"ωB97M-V": 35.9, "PBE0-D3(BJ)": 31.1, "r²SCAN-D4": 20.4, "LC-ωPBE-D3(BJ)": 36.8, "ωB97M-V in C-PCM": 36.1}, "energy_without_thermal_terms_by_ωB97M-V_kJ_per_mol": -18.5, "centre": "Si4", "centre's_charge": 2.09, "centre's_neighbours": [{"atoms": "Si4–N2", "group": "N(C)(C), which leaves", "length_ang": 1.743, "bond_order": 0.68, "charge": -0.64, "hydrogen_bonds_accepted": 1}, {"atoms": "Si4–F5", "group": "F", "length_ang": 1.579, "bond_order": 0.68, "charge": -0.55, "hydrogen_bonds_accepted": 0, "angle_from_the_leaving_atom": 112}, {"atoms": "Si4–F6", "group": "F", "length_ang": 1.578, "bond_order": 0.68, "charge": -0.55, "hydrogen_bonds_accepted": 0, "angle_from_the_leaving_atom": 114}, {"atoms": "Si4–F7", "group": "F", "length_ang": 1.591, "bond_order": 0.66, "charge": -0.56, "hydrogen_bonds_accepted": 0, "angle_from_the_leaving_atom": 108}, {"atoms": "Si4–O8", "group": "OH(P)", "length_ang": 2.814, "bond_order": 0.07, "charge": -0.88, "hydrogen_bonds_accepted": 0, "angle_from_the_leaving_atom": 78}], "other_changing_bonds": [{"atoms": "N2–H23", "length_ang": 1.285, "bond_order": 0.4}, {"atoms": "O10–H23", "length_ang": 1.213, "bond_order": 0.42}]}, {"point": "intermediate 1", "what": "an adduct", "molecules": "SiC₂H₉PNO₄F₃ + 3 H₂O", "free_energy_at_25_C_kJ_per_mol": {"ωB97M-V": -52.1, "PBE0-D3(BJ)": -50.6, "r²SCAN-D4": -58.8, "LC-ωPBE-D3(BJ)": -53.2, "ωB97M-V in C-PCM": -50.5}, "energy_without_thermal_terms_by_ωB97M-V_kJ_per_mol": -127.5, "centre": "Si4", "centre's_charge": 2.01, "centre's_neighbours": [{"atoms": "Si4–N2", "group": "NH(C)(C), which leaves", "length_ang": 1.945, "bond_order": 0.46, "charge": -0.49, "hydrogen_bonds_accepted": 0}, {"atoms": "Si4–F5", "group": "F", "length_ang": 1.623, "bond_order": 0.61, "charge": -0.59, "hydrogen_bonds_accepted": 0, "angle_from_the_leaving_atom": 87}, {"atoms": "Si4–F6", "group": "F", "length_ang": 1.683, "bond_order": 0.54, "charge": -0.6, "hydrogen_bonds_accepted": 1, "angle_from_the_leaving_atom": 175}, {"atoms": "Si4–F7", "group": "F", "length_ang": 1.622, "bond_order": 0.62, "charge": -0.58, "hydrogen_bonds_accepted": 0, "angle_from_the_leaving_atom": 88}, {"atoms": "Si4–O12", "group": "O(P)", "length_ang": 1.655, "bond_order": 0.65, "charge": -0.98, "hydrogen_bonds_accepted": 0, "angle_from_the_leaving_atom": 91}]}, {"point": "saddle 2", "what": "Between the two ends of its descents, Si4–O13 forms.", "unstable_mode_per_cm": "70i", "that_mode_mostly_changes": ["Si4–O13"], "free_energy_at_25_C_kJ_per_mol": {"ωB97M-V": -29.5, "PBE0-D3(BJ)": -19.5, "r²SCAN-D4": -30.0, "LC-ωPBE-D3(BJ)": -27.2, "ωB97M-V in C-PCM": -21.4}, "energy_without_thermal_terms_by_ωB97M-V_kJ_per_mol": -107.5, "centre": "Si4", "centre's_charge": 2.0, "centre's_neighbours": [{"atoms": "Si4–N2", "group": "NH(C)(C), which leaves", "length_ang": 1.953, "bond_order": 0.45, "charge": -0.48, "hydrogen_bonds_accepted": 0}, {"atoms": "Si4–F5", "group": "F", "length_ang": 1.657, "bond_order": 0.57, "charge": -0.61, "hydrogen_bonds_accepted": 0, "angle_from_the_leaving_atom": 172}, {"atoms": "Si4–F6", "group": "F", "length_ang": 1.631, "bond_order": 0.6, "charge": -0.59, "hydrogen_bonds_accepted": 0, "angle_from_the_leaving_atom": 87}, {"atoms": "Si4–F7", "group": "F", "length_ang": 1.622, "bond_order": 0.6, "charge": -0.59, "hydrogen_bonds_accepted": 0, "angle_from_the_leaving_atom": 92}, {"atoms": "Si4–O12", "group": "O(P)", "length_ang": 1.682, "bond_order": 0.62, "charge": -0.98, "hydrogen_bonds_accepted": 0, "angle_from_the_leaving_atom": 85}, {"atoms": "Si4–O13", "group": "OH₂", "length_ang": 3.009, "bond_order": 0.06, "charge": -0.81, "hydrogen_bonds_accepted": 0, "angle_from_the_leaving_atom": 95}]}, {"point": "intermediate 2", "what": "an adduct", "molecules": "SiC₂H₁₁PNO₅F₃ + 2 H₂O", "free_energy_at_25_C_kJ_per_mol": {"ωB97M-V": -65.1, "PBE0-D3(BJ)": -55.2, "r²SCAN-D4": -68.7, "LC-ωPBE-D3(BJ)": -66.4, "ωB97M-V in C-PCM": -62.8}, "energy_without_thermal_terms_by_ωB97M-V_kJ_per_mol": -153.8, "centre": "Si4", "centre's_charge": 1.92, "centre's_neighbours": [{"atoms": "Si4–N2", "group": "NH(C)(C), which leaves", "length_ang": 1.962, "bond_order": 0.45, "charge": -0.48, "hydrogen_bonds_accepted": 0}, {"atoms": "Si4–F5", "group": "F", "length_ang": 1.681, "bond_order": 0.52, "charge": -0.6, "hydrogen_bonds_accepted": 1, "angle_from_the_leaving_atom": 92}, {"atoms": "Si4–F6", "group": "F", "length_ang": 1.702, "bond_order": 0.51, "charge": -0.6, "hydrogen_bonds_accepted": 1, "angle_from_the_leaving_atom": 175}, {"atoms": "Si4–F7", "group": "F", "length_ang": 1.664, "bond_order": 0.54, "charge": -0.62, "hydrogen_bonds_accepted": 0, "angle_from_the_leaving_atom": 92}, {"atoms": "Si4–O8", "group": "O(P)", "length_ang": 1.75, "bond_order": 0.53, "charge": -0.99, "hydrogen_bonds_accepted": 0, "angle_from_the_leaving_atom": 85}, {"atoms": "Si4–O14", "group": "OH₂", "length_ang": 1.859, "bond_order": 0.42, "charge": -0.7, "hydrogen_bonds_accepted": 0, "angle_from_the_leaving_atom": 86}]}, {"point": "saddle 3", "what": "Between the two ends of its descents, H29 moves from O14 to O10.", "unstable_mode_per_cm": "411i", "that_mode_mostly_changes": ["O14–H29", "O10–H29"], "free_energy_at_25_C_kJ_per_mol": {"ωB97M-V": -64.5, "PBE0-D3(BJ)": -58.9, "r²SCAN-D4": -74.6, "LC-ωPBE-D3(BJ)": -68.2, "ωB97M-V in C-PCM": -67.5}, "energy_without_thermal_terms_by_ωB97M-V_kJ_per_mol": -141.6, "note": "By ωB97M-V, with the thermal terms, it lies under a neighbouring minimum, and so is no barrier from that side.", "centre": "Si4", "centre's_charge": 1.91, "centre's_neighbours": [{"atoms": "Si4–N2", "group": "NH(C)(C), which leaves", "length_ang": 1.968, "bond_order": 0.45, "charge": -0.47, "hydrogen_bonds_accepted": 0}, {"atoms": "Si4–F5", "group": "F", "length_ang": 1.695, "bond_order": 0.5, "charge": -0.61, "hydrogen_bonds_accepted": 1, "angle_from_the_leaving_atom": 92}, {"atoms": "Si4–F6", "group": "F", "length_ang": 1.68, "bond_order": 0.53, "charge": -0.64, "hydrogen_bonds_accepted": 0, "angle_from_the_leaving_atom": 87}, {"atoms": "Si4–F7", "group": "F", "length_ang": 1.711, "bond_order": 0.49, "charge": -0.61, "hydrogen_bonds_accepted": 1, "angle_from_the_leaving_atom": 87}, {"atoms": "Si4–O8", "group": "O(P)", "length_ang": 1.791, "bond_order": 0.49, "charge": -0.97, "hydrogen_bonds_accepted": 0, "angle_from_the_leaving_atom": 89}, {"atoms": "Si4–O14", "group": "OH", "length_ang": 1.781, "bond_order": 0.54, "charge": -0.8, "hydrogen_bonds_accepted": 1, "angle_from_the_leaving_atom": 178}], "other_changing_bonds": [{"atoms": "O10–H29", "length_ang": 1.132, "bond_order": 0.5}, {"atoms": "O14–H29", "length_ang": 1.303, "bond_order": 0.33}]}, {"point": "intermediate 3", "what": "an adduct", "molecules": "SiC₂H₁₁PNO₅F₃ + 2 H₂O", "free_energy_at_25_C_kJ_per_mol": {"ωB97M-V": -59.8, "PBE0-D3(BJ)": -52.4, "r²SCAN-D4": -66.4, "LC-ωPBE-D3(BJ)": -62.5, "ωB97M-V in C-PCM": -63.5}, "energy_without_thermal_terms_by_ωB97M-V_kJ_per_mol": -138.1, "centre": "Si4", "centre's_charge": 1.92, "centre's_neighbours": [{"atoms": "Si4–N2", "group": "NH(C)(C), which leaves", "length_ang": 1.982, "bond_order": 0.43, "charge": -0.47, "hydrogen_bonds_accepted": 0}, {"atoms": "Si4–F5", "group": "F", "length_ang": 1.678, "bond_order": 0.53, "charge": -0.63, "hydrogen_bonds_accepted": 0, "angle_from_the_leaving_atom": 93}, {"atoms": "Si4–F6", "group": "F", "length_ang": 1.674, "bond_order": 0.53, "charge": -0.63, "hydrogen_bonds_accepted": 0, "angle_from_the_leaving_atom": 91}, {"atoms": "Si4–F7", "group": "F", "length_ang": 1.714, "bond_order": 0.5, "charge": -0.61, "hydrogen_bonds_accepted": 1, "angle_from_the_leaving_atom": 175}, {"atoms": "Si4–O12", "group": "O(P)", "length_ang": 1.825, "bond_order": 0.46, "charge": -0.97, "hydrogen_bonds_accepted": 0, "angle_from_the_leaving_atom": 85}, {"atoms": "Si4–O13", "group": "OH", "length_ang": 1.77, "bond_order": 0.53, "charge": -0.85, "hydrogen_bonds_accepted": 1, "angle_from_the_leaving_atom": 87}]}, {"point": "held point 1", "what": "No lower saddle was found for this part, in which Si4–N2 breaks. In its place this is the structure relaxed with N2–Si4 held apart, from which DFT falls to the bonded side when it's let go.", "force_left_on_that_bond_eV_per_ang": 0.03, "free_energy_at_25_C_kJ_per_mol": {"ωB97M-V": 2.2, "PBE0-D3(BJ)": 8.2, "r²SCAN-D4": -3.0, "LC-ωPBE-D3(BJ)": 4.9, "ωB97M-V in C-PCM": 7.3}, "energy_without_thermal_terms_by_ωB97M-V_kJ_per_mol": -66.3, "centre": "Si4", "centre's_charge": 2.02, "centre's_neighbours": [{"atoms": "Si4–N2", "group": "NH(C)(C), which leaves", "length_ang": 3.419, "bond_order": 0, "charge": -0.53, "hydrogen_bonds_accepted": 0}, {"atoms": "Si4–F5", "group": "F", "length_ang": 1.648, "bond_order": 0.57, "charge": -0.58, "hydrogen_bonds_accepted": 1, "angle_from_the_leaving_atom": 65}, {"atoms": "Si4–F6", "group": "F", "length_ang": 1.624, "bond_order": 0.6, "charge": -0.6, "hydrogen_bonds_accepted": 0, "angle_from_the_leaving_atom": 171}, {"atoms": "Si4–F7", "group": "F", "length_ang": 1.68, "bond_order": 0.54, "charge": -0.63, "hydrogen_bonds_accepted": 0, "angle_from_the_leaving_atom": 94}, {"atoms": "Si4–O8", "group": "O(P)", "length_ang": 1.77, "bond_order": 0.51, "charge": -0.98, "hydrogen_bonds_accepted": 0, "angle_from_the_leaving_atom": 82}, {"atoms": "Si4–O14", "group": "OH", "length_ang": 1.677, "bond_order": 0.68, "charge": -0.85, "hydrogen_bonds_accepted": 1, "angle_from_the_leaving_atom": 71}]}, {"point": "the products' complex", "molecules": "SiH₃PO₅F₃⁻ + C₂H₈N⁺ + 2 H₂O", "free_energy_at_25_C_kJ_per_mol": {"ωB97M-V": -101.8, "PBE0-D3(BJ)": -99.3, "r²SCAN-D4": -106.9, "LC-ωPBE-D3(BJ)": -103.3, "ωB97M-V in C-PCM": -102.0}, "energy_without_thermal_terms_by_ωB97M-V_kJ_per_mol": -180.4, "centre": "Si4", "centre's_charge": 2.02, "centre's_neighbours": [{"atoms": "Si4–N2", "group": "NH₂(C)(C), which leaves", "length_ang": 3.902, "bond_order": 0, "charge": -0.32, "hydrogen_bonds_accepted": 0}, {"atoms": "Si4–F5", "group": "F", "length_ang": 1.629, "bond_order": 0.6, "charge": -0.6, "hydrogen_bonds_accepted": 0}, {"atoms": "Si4–F6", "group": "F", "length_ang": 1.683, "bond_order": 0.54, "charge": -0.64, "hydrogen_bonds_accepted": 0}, {"atoms": "Si4–F7", "group": "F", "length_ang": 1.631, "bond_order": 0.59, "charge": -0.6, "hydrogen_bonds_accepted": 0}, {"atoms": "Si4–O12", "group": "O(P)", "length_ang": 1.791, "bond_order": 0.49, "charge": -0.98, "hydrogen_bonds_accepted": 1}, {"atoms": "Si4–O14", "group": "OH", "length_ang": 1.666, "bond_order": 0.7, "charge": -0.88, "hydrogen_bonds_accepted": 1}], "imaginary_modes_counted_as_real_per_cm": ["38i"]}], "barrier": {"at_25_C_kJ_per_mol": {"ωB97M-V": 67.3, "PBE0-D3(BJ)": 63.5, "r²SCAN-D4": 65.8, "LC-ωPBE-D3(BJ)": 71.3, "ωB97M-V in C-PCM": 70.8}, "range_over_the_methods_kJ_per_mol": 7.8, "that_range_as_percent_of_ωB97M-V's_barrier": 12, "by_ωB97M-V_it_runs": "from intermediate 2 to held point 1", "its_parts_by_ωB97M-V_kJ_per_mol": {"energy_in_a_vacuum": 97.9, "the_continuum": -10.4, "zero_point_energy": -13.2, "thermal_enthalpy": 3.5, "minus_T_times_entropy": -10.5}, "the_same_rise_by_the_structures'_B3LYP-D4_kJ_per_mol": 72.0}, "rates": [{"celsius": 25, "barrier_by_ωB97M-V_kJ_per_mol": 67.3, "log10_of_the_rate_per_second_with_1_mol_per_L_of_etchant": {"ωB97M-V": 1.0, "PBE0-D3(BJ)": 1.7, "r²SCAN-D4": 1.3, "LC-ωPBE-D3(BJ)": 0.3, "ωB97M-V in C-PCM": 0.4}}, {"celsius": 80, "barrier_by_ωB97M-V_kJ_per_mol": 66.1, "log10_of_the_rate_per_second_with_1_mol_per_L_of_etchant": {"ωB97M-V": 3.1, "PBE0-D3(BJ)": 3.7, "r²SCAN-D4": 3.3, "LC-ωPBE-D3(BJ)": 2.5, "ωB97M-V in C-PCM": 2.5}}, {"celsius": 160, "barrier_by_ωB97M-V_kJ_per_mol": 64.5, "log10_of_the_rate_per_second_with_1_mol_per_L_of_etchant": {"ωB97M-V": 5.2, "PBE0-D3(BJ)": 5.6, "r²SCAN-D4": 5.4, "LC-ωPBE-D3(BJ)": 4.7, "ωB97M-V in C-PCM": 4.7}}], "another_path": {"mechanism": "associative: the centre takes a new group, and the bond breaks afterwards", "points": ["the reactants' complex", "saddle 1", "intermediate 1", {"point": "saddle 4", "what": "Between the two ends of its descents, Si4–N2 breaks.", "unstable_mode_per_cm": "116i", "that_mode_mostly_changes": ["N2–Si4"], "free_energy_at_25_C_kJ_per_mol": {"ωB97M-V": 13.6, "PBE0-D3(BJ)": 16.1, "r²SCAN-D4": 5.3, "LC-ωPBE-D3(BJ)": 18.8, "ωB97M-V in C-PCM": 14.5}, "energy_without_thermal_terms_by_ωB97M-V_kJ_per_mol": -54.7, "centre": "Si4", "centre's_charge": 2.1, "centre's_neighbours": [{"atoms": "Si4–N2", "group": "NH(C)(C), which leaves", "length_ang": 2.812, "bond_order": 0.1, "charge": -0.53, "hydrogen_bonds_accepted": 1}, {"atoms": "Si4–F5", "group": "F", "length_ang": 1.581, "bond_order": 0.67, "charge": -0.56, "hydrogen_bonds_accepted": 0, "angle_from_the_leaving_atom": 77}, {"atoms": "Si4–F6", "group": "F", "length_ang": 1.598, "bond_order": 0.65, "charge": -0.57, "hydrogen_bonds_accepted": 0, "angle_from_the_leaving_atom": 175}, {"atoms": "Si4–F7", "group": "F", "length_ang": 1.584, "bond_order": 0.66, "charge": -0.56, "hydrogen_bonds_accepted": 0, "angle_from_the_leaving_atom": 73}, {"atoms": "Si4–O11", "group": "O(P)", "length_ang": 1.603, "bond_order": 0.74, "charge": -0.98, "hydrogen_bonds_accepted": 0, "angle_from_the_leaving_atom": 78}]}, "the products' complex"], "barrier_at_25_C_kJ_per_mol": {"ωB97M-V": 78.7, "PBE0-D3(BJ)": 71.4, "r²SCAN-D4": 74.1, "LC-ωPBE-D3(BJ)": 85.2, "ωB97M-V in C-PCM": 77.3}}, "net_reaction": {"about": "That bond's reaction with the neutral reagent, between separate molecules in the continuum with no explicit water, each at 1 mol/L but for water, which is pure. Against eight measured equilibria, ωB97M-V's net reactions are 28 kJ/mol (109%) too favourable for the four in which HF replaces a borate's OH, and 6 (47%) off on average for the rest.", "smiles": "CN(C)[Si](F)(F)F + O=P(O)(O)O >> CNC + O=P(O)(O)O[Si](F)(F)F", "free_energy_at_25_C_kJ_per_mol": {"ωB97M-V": -23.5, "PBE0-D3(BJ)": -22.6, "r²SCAN-D4": -27.3, "LC-ωPBE-D3(BJ)": -20.3, "CCSD(T)": -26.6, "ωB97M-V in C-PCM": -17.9}, "energy_without_thermal_terms_by_ωB97M-V_kJ_per_mol": -26.9}, "other_saddles_or_held_points": {"about": "These are the structures' own B3LYP-D4 energies, with no thermal terms, above the reactants' complex. None is on the paths above.", "list": [{"between": ["the products' complex", "intermediate 2"], "is_a_saddle": true, "energy_kJ_per_mol": -11.8, "changing_bonds_ang": ["N–Si 2.83", "N–H 2.05", "O–H 1.48", "O–H 1.03", "O–H 1.52", "O–H 1.42", "O–H 1.04", "O–H 1.06"]}, {"between": ["intermediate 1", "an adduct"], "is_a_saddle": true, "energy_kJ_per_mol": -9.1, "changing_bonds_ang": ["O–H 1.17", "O–H 1.25"]}, {"between": ["intermediate 1", "an adduct"], "is_a_saddle": true, "energy_kJ_per_mol": -4.6, "changing_bonds_ang": ["N–H 1.33", "O–H 1.19", "O–H 1.42", "O–H 1.07"]}, {"between": ["the reactants' complex", "an adduct"], "is_a_saddle": true, "energy_kJ_per_mol": 16.1, "changing_bonds_ang": ["Si–O 2.56"]}, {"between": ["the reactants' complex", "an adduct"], "is_a_saddle": true, "energy_kJ_per_mol": 18.4, "changing_bonds_ang": ["N–H 1.29", "Si–O 2.88", "O–H 1.21"]}]}, "starts_in_the_search": 8090, "doubts": ["Some of these results are doubtful; see the notes after them."], "series": ["SiF₃ bound to N, in which what changes is the group that leaves", "SiF₃–N(CH₃)₂ with each etchant"], "structures_ang": {"the separate cluster": ["C -0.325 1.297 -0.690", "N -0.006 0.086 0.069", "C 1.265 0.148 0.796", "Si -0.873 -1.321 -0.084", "F -0.450 -2.320 -1.263", "F -0.768 -2.225 1.226", "F -2.416 -1.037 -0.366", "H -1.297 1.203 -1.193", "H 0.445 1.496 -1.456", "H -0.371 2.165 -0.011", "H 1.251 0.993 1.505", "H 1.438 -0.775 1.367", "H 2.110 0.291 0.101"], "the reactants' complex": ["C 3.364 -1.581 -0.969", "N 1.895 -1.488 -1.144", "C 1.209 -2.783 -0.922", "Si 1.319 -0.517 -2.407", "F -0.251 -0.325 -2.309", "F 2.022 0.904 -2.399", "F 1.575 -1.101 -3.868", "O 0.275 1.586 0.124", "P 0.048 0.587 1.316", "O 1.300 -0.354 1.282", "O -1.165 -0.340 0.924", "O -0.098 1.236 2.645", "O -1.912 2.485 -0.916", "O -3.381 1.061 0.929", "O -2.618 2.173 3.255", "H 3.806 -2.300 -1.679", "H 3.829 -0.596 -1.115", "H 3.579 -1.918 0.056", "H 0.124 -2.665 -1.042", "H 1.571 -3.551 -1.625", "H 1.410 -3.120 0.106", "H -0.567 1.981 -0.300", "H 1.512 -0.725 0.367", "H -2.065 0.120 0.907", "H -2.585 2.065 -0.330", "H -2.030 3.441 -0.799", "H -4.259 0.652 0.899", "H -3.283 1.485 1.825", "H -1.693 1.848 3.129", "H -2.931 1.741 4.064"], "saddle 1": ["C 2.921 -0.823 -0.417", "N 1.742 -1.727 -0.584", "C 2.103 -3.161 -0.350", "Si 0.836 -1.486 -2.053", "F -0.673 -1.922 -1.886", "F 0.981 -0.043 -2.675", "F 1.417 -2.462 -3.167", "O -0.312 0.405 -0.315", "P -0.570 0.029 1.206", "O 0.329 -1.196 1.407", "O -2.054 -0.513 1.316", "O -0.343 1.191 2.120", "O -1.317 2.671 -1.108", "O -3.873 1.372 1.499", "O -1.916 3.290 1.484", "H 3.691 -1.043 -1.171", "H 2.598 0.221 -0.503", "H 3.335 -0.991 0.586", "H 1.213 -3.793 -0.467", "H 2.886 -3.484 -1.051", "H 2.470 -3.252 0.681", "H -0.684 1.289 -0.648", "H 0.992 -1.456 0.424", "H -2.769 0.200 1.382", "H -1.539 3.087 -0.240", "H -0.660 3.256 -1.516", "H -4.409 1.435 0.693", "H -3.312 2.185 1.503", "H -1.267 2.626 1.837", "H -1.815 4.096 2.012"], "intermediate 1": ["C 1.674 0.136 -2.536", "N 1.103 -0.132 -1.186", "C 1.943 -1.121 -0.458", "Si 0.689 1.480 -0.179", "F -0.309 1.890 -1.392", "F 0.372 2.947 0.582", "F 2.276 1.816 -0.171", "O -1.471 0.814 3.025", "P -1.235 0.021 1.702", "O -0.903 -1.404 2.239", "O -2.338 0.086 0.706", "O 0.105 0.576 1.077", "O -1.540 -1.416 -1.452", "O -1.341 3.365 2.709", "O -0.792 -3.227 0.432", "H 1.771 -0.813 -3.082", "H 1.012 0.810 -3.090", "H 2.665 0.594 -2.427", "H 2.028 -2.035 -1.061", "H 2.942 -0.699 -0.294", "H 1.480 -1.361 0.504", "H -1.471 1.833 2.932", "H -0.844 -2.148 1.532", "H -2.016 -0.847 -0.801", "H -2.131 -1.527 -2.211", "H 0.187 -0.587 -1.348", "H -0.756 3.396 1.925", "H -2.181 3.755 2.416", "H -1.048 -2.702 -0.368", "H 0.127 -3.498 0.277"], "saddle 2": ["C -1.272 1.131 -1.004", "N -1.786 -0.260 -0.861", "C -3.214 -0.334 -1.277", "Si -1.389 -1.087 0.863", "F -0.951 -1.588 2.381", "F -2.531 -0.108 1.493", "F -2.104 -2.474 0.420", "O 2.382 -1.665 -0.702", "P 1.554 -1.841 0.625", "O 1.430 -3.263 0.995", "O 2.263 -1.013 1.759", "O 0.199 -1.108 0.308", "O -0.183 1.396 2.061", "O 2.473 0.827 -1.610", "O 2.439 1.506 1.057", "H -0.207 1.155 -0.752", "H -1.417 1.465 -2.040", "H -1.827 1.789 -0.326", "H -3.815 0.302 -0.617", "H -3.562 -1.371 -1.210", "H -3.306 0.021 -2.312", "H 2.422 -0.736 -1.082", "H 0.734 1.515 1.740", "H 2.394 -0.033 1.555", "H 3.232 1.044 -2.176", "H -0.081 0.984 2.931", "H 1.687 1.090 -2.117", "H -1.257 -0.830 -1.530", "H 3.176 2.062 1.353", "H 2.518 1.427 0.077"], "intermediate 2": ["C -0.173 -1.669 -2.587", "N 0.287 -0.734 -1.526", "C 1.087 0.370 -2.122", "Si -1.063 -0.175 -0.217", "F -1.147 1.373 -0.867", "F -2.157 0.231 1.023", "F -2.305 -0.721 -1.180", "O 0.308 0.211 0.800", "P 0.710 0.952 2.094", "O 1.396 0.075 3.078", "O 1.631 2.158 1.706", "O -0.619 1.608 2.675", "O 0.371 -2.419 2.578", "O -0.942 -1.905 0.452", "O 0.545 3.483 -0.255", "H 0.699 -2.031 -3.150", "H -0.852 -1.142 -3.266", "H -0.693 -2.518 -2.132", "H 0.454 0.949 -2.804", "H 1.466 1.020 -1.327", "H 1.931 -0.059 -2.680", "H 0.942 -1.267 -0.945", "H 0.025 4.245 0.045", "H 1.245 2.740 0.966", "H -0.200 -2.698 3.311", "H -1.428 1.221 2.268", "H -0.438 -2.107 1.332", "H -0.114 2.822 -0.553", "H -1.747 -2.447 0.409", "H 0.782 -1.566 2.872"], "saddle 3": ["C 1.667 2.431 -0.476", "N 0.269 1.925 -0.420", "C -0.307 2.159 0.931", "Si -0.031 0.160 -1.237", "F 1.627 -0.193 -1.229", "F 0.094 0.917 -2.730", "F -1.702 0.524 -1.167", "O -0.130 -0.541 0.409", "P -0.383 -1.914 1.029", "O -0.576 -2.932 -0.112", "O -1.613 -1.869 1.975", "O 0.792 -2.318 1.961", "O 2.954 -1.613 0.758", "O -0.369 -1.421 -1.983", "O -3.406 -0.452 0.796", "H 2.055 2.334 -1.495", "H 2.289 1.845 0.211", "H 1.683 3.487 -0.173", "H 0.285 1.617 1.676", "H -0.278 3.235 1.152", "H -1.342 1.805 0.959", "H -0.269 2.522 -1.057", "H -4.106 -0.972 0.371", "H -2.400 -1.352 1.559", "H 2.588 -1.088 0.014", "H 1.706 -2.117 1.534", "H -1.139 -1.422 -2.572", "H -2.886 -0.065 0.059", "H -0.514 -2.352 -1.083", "H 3.443 -2.341 0.343"], "intermediate 3": ["C 1.362 -2.055 -0.577", "N -0.033 -1.579 -0.405", "C -0.987 -2.696 -0.616", "Si -0.499 0.115 -1.322", "F -1.514 -0.659 -2.411", "F 0.810 -0.059 -2.351", "F -0.854 1.649 -2.000", "O 1.081 3.187 0.902", "P 0.524 1.761 1.130", "O 1.411 1.203 2.276", "O -0.965 1.807 1.566", "O 0.631 0.900 -0.122", "O -1.813 0.275 -0.147", "O 0.211 4.063 -1.326", "O 0.698 -1.251 2.623", "H 1.507 -2.399 -1.608", "H 1.549 -2.889 0.115", "H 2.058 -1.239 -0.362", "H -0.746 -3.517 0.074", "H -2.008 -2.348 -0.429", "H -0.906 -3.055 -1.649", "H 0.740 3.622 0.024", "H 1.422 -1.896 2.679", "H -1.513 1.180 0.893", "H -0.223 3.250 -1.672", "H -2.681 0.417 -0.550", "H -0.498 4.719 -1.237", "H -0.108 -1.332 0.590", "H 0.154 -1.408 3.412", "H 1.190 0.232 2.501"], "held point 1": ["C -2.026 1.128 1.165", "N -1.208 0.013 0.712", "C -1.987 -1.171 0.386", "Si 0.216 0.073 -2.396", "F -0.841 1.299 -2.084", "F 0.965 0.332 -3.813", "F -1.040 -0.784 -3.109", "O 1.472 0.977 -1.537", "P 1.695 1.922 -0.352", "O 1.999 1.245 0.940", "O 2.926 2.855 -0.691", "O 0.458 2.907 -0.273", "O 0.476 -2.377 2.537", "O 0.725 -1.299 -1.577", "O 1.937 -1.308 0.703", "H -2.708 0.866 2.002", "H -2.651 1.497 0.334", "H -1.383 1.956 1.496", "H -1.319 -2.001 0.113", "H -2.640 -1.514 1.218", "H -2.639 -0.965 -0.479", "H -0.520 -0.218 1.427", "H 1.991 -0.302 0.892", "H 2.836 3.386 -1.503", "H 0.925 -3.105 2.997", "H -0.327 2.569 -0.751", "H 1.460 -1.377 -0.195", "H 1.350 -1.743 1.419", "H 0.194 -2.091 -1.755", "H -0.336 -2.769 2.175"], "the products' complex": ["C 1.419 -1.684 -1.958", "N 0.761 -0.431 -1.516", "C -0.187 0.156 -2.493", "Si -2.246 -1.101 0.879", "F -2.650 0.400 0.393", "F -3.824 -1.637 0.642", "F -1.718 -2.087 -0.309", "O 1.724 0.161 1.912", "P 0.261 0.177 2.171", "O -0.095 -0.499 3.554", "O -0.339 1.627 2.291", "O -0.541 -0.586 1.076", "O 2.401 1.550 -0.319", "O -2.279 -1.519 2.491", "O 0.164 3.053 0.179", "H 1.992 -1.482 -2.872", "H 0.650 -2.440 -2.156", "H 2.089 -2.026 -1.160", "H -0.615 1.069 -2.060", "H 0.356 0.394 -3.416", "H -0.983 -0.570 -2.701", "H 1.486 0.278 -1.275", "H 1.003 2.624 -0.122", "H -0.184 2.211 1.470", "H -0.970 -0.967 3.481", "H 0.270 -0.599 -0.619", "H 2.330 1.072 0.546", "H -0.477 2.883 -0.529", "H -3.121 -1.862 2.827", "H 3.323 1.836 -0.407"], "saddle 4": ["C 1.178 0.843 -2.794", "N 0.097 1.103 -1.837", "C -1.099 0.290 -2.080", "Si 0.562 2.099 0.751", "F 1.990 1.606 0.287", "F 0.860 2.775 2.168", "F 0.045 3.320 -0.115", "O -0.787 -0.201 3.226", "P -1.619 0.447 2.078", "O -2.484 1.547 2.538", "O -0.512 0.939 1.017", "O -2.407 -0.644 1.301", "O 1.412 -1.295 2.566", "O -1.144 -2.633 0.348", "O 1.200 -1.339 -0.165", "H 1.545 -0.189 -2.683", "H 2.016 1.527 -2.599", "H 0.852 0.973 -3.844", "H -1.892 0.582 -1.377", "H -0.873 -0.774 -1.916", "H -1.482 0.402 -3.112", "H 0.089 -0.688 2.969", "H -0.176 2.079 -1.955", "H 0.941 -0.486 -0.560", "H 1.491 -2.213 2.869", "H 1.419 -1.340 1.578", "H -0.976 -3.304 1.028", "H -1.886 -1.463 0.939", "H 1.895 -1.694 -0.740", "H -0.255 -2.267 0.113"]}, "notes_on_the_results": {"doubts": ["Another path's highest level is nearly as low, and its barrier differs by over 10 kJ/mol. Which of the two is taken is uncertain.", "The highest point of the climb is held point 1, and no saddle, so the barrier is only a rough one."]}, "run_times": ["search by a learned potential (OrbMol-v2) plus a model of solvation (30 atoms): 790 s on 32 vCPUs (Intel Xeon).", "convergence of saddles, with the descents to their ends, by B3LYP-D4 in C-PCM water, in PySCF, 10 runs (30 atoms): 494 to 1,203 s each on 16 vCPUs (AMD EPYC, Intel Xeon).", "relaxation of the lowest candidates by B3LYP-D4 in C-PCM water, in PySCF, 6 runs (30 atoms): 55 to 804 s each on 16 vCPUs (AMD EPYC, Intel Xeon).", "vibrations by B3LYP-D4 in C-PCM water, in PySCF, 10 runs (30 atoms): 754 to 979 s each on 32 vCPUs (AMD EPYC, Intel Xeon).", "def2-TZVPD single points in PySCF, in four functionals in SMD water, and in ωB97M-V also in C-PCM and a vacuum, 15 runs (30 atoms): 861 to 1,132 s each on 8 vCPUs (AMD EPYC, Intel Xeon).", "search by a learned potential (OrbMol-v2) plus a model of solvation, 5 runs (11 to 30 atoms): 23 to 1,144 s each on 16 vCPUs (AMD EPYC, Intel Xeon).", "relaxed scan of a bond by B3LYP-D4 in C-PCM water, in PySCF (30 atoms): 2,861 s on 16 vCPUs (AMD EPYC).", "relaxation of the lowest candidates by B3LYP-D4 in C-PCM water, in PySCF, 6 runs (8 to 17 atoms): 20 to 437 s each on 4 vCPUs (AMD EPYC, Intel Xeon).", "vibrations by B3LYP-D4 in C-PCM water, in PySCF, 3 runs (8 to 13 atoms): 59 to 306 s each on 4 vCPUs (AMD EPYC).", "vibrations by B3LYP-D4 in C-PCM water, in PySCF, 3 runs (11 to 17 atoms): 85 to 213 s each on 16 vCPUs (AMD EPYC).", "def2-TZVPD single points in PySCF, in four functionals in SMD water, and in ωB97M-V also in C-PCM and a vacuum, 6 runs (8 to 17 atoms): 67 to 293 s each on 4 vCPUs (AMD EPYC, Intel Xeon).", "search by a learned potential (OrbMol-v2) plus a model of solvation, 2 runs (8 to 10 atoms): 20 to 161 s each on 4 vCPUs (AMD EPYC)."]}